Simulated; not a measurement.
{"formula": "Cs2MoF7", "space_group": "C2/c", "property": "a calculation that gave no result", "of": {"calculation": "magnetocrystalline anisotropy", "settings": {"functional": "r2SCAN", "self-consistent": false}}, "method": {"name": "magnetocrystalline anisotropy, for the crystal as relaxed in r²SCAN+U (U = 2.7 eV on Mo)", "program": "dft"}, "notes": ["The remaining notes are on the crystal's structure and ground state.", "The gap in r²SCAN+U may be too narrow, but a U on Mo or W can also open a gap in a crystal that is really a metal.", "r²SCAN+U can choose the wrong magnetic order, or give one to a crystal that really has none.", "A U can give moments to a compound with one d electron that really has none, as it does the metal SrVO₃, and VO₂, whose ions really pair."], "caution": "The crystal's structure or ground state is in some doubt; see the notes after the results.", "structure": {"cell": {"a": 15.056, "b": 6.626, "c": 10.911, "beta": 136.91}, "sites": [["Cs", "8f", 0.1633, 0.199, 0.247], ["Mo", "4e", 0, 0.7201, 0.25], ["F", "4e", 0, 0.4192, 0.25], ["F", "8f", 0.0835, 0.0379, 0.9074], ["F", "8f", 0.0869, 0.2872, 0.68], ["F", "8f", 0.1586, 0.3663, 0.9842]], "relaxed_in": "r²SCAN+U (U = 2.7 eV on Mo)", "starting_structure": "a calculated one from the Alexandria database"}, "ground_state": {"method": "r²SCAN+U", "program": "dft", "energy_above_hull_meV_per_atom": 0, "magnetic_order": "ferromagnetic", "kind_of_order_is_decided_in_this_method": false}, "notes_on_the_results": {"notes": ["The anisotropy is not settled, since second variation couldn't be solved, and self-consistent runs alone aren't made for an order of so low a symmetry. The finest k-mesh has 45 points, with a smearing of 0.05 eV.", "The remaining notes are on the crystal's structure and ground state.", "The magnetic order is undecided, since the lowest states are too close to rank with confidence."]}, "run_times": {"this_calculation": ["r²SCAN single point with force-theorem magnetic anisotropy, stopped by an error (20 atoms, 36 k-points, spin-polarised): 33 s on 16 vCPUs (Intel Xeon).", "r²SCAN single point, 2 runs (20 atoms, spin-polarised): 20 s (36 k-points) and 26 s (45 k-points) on 16 vCPUs (Intel Xeon).", "pymatgen, Ewald sums of magnetic dipoles: 2 s on 4 vCPUs (AMD EPYC).", "Together these used 21 vCPU-minutes."]}}